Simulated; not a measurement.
{"title": "Selective deposition: Mo(cht)(CO)₃ [tricarbonyl(cycloheptatriene)molybdenum] on a layer of the inhibitor Hacac [acetylacetone (enol)] on bare Mo(110)", "layer": {"each_molecule_binds_by": "Hacac → C₅H₇O₂* + ½ H₂", "molecules_in_the_full_cell": 5, "molecules_per_nm2": 3.3, "note": "The layer is taken as given here, whether or not it would form and last at a process's temperature."}, "notation": "A star marks what is bound to the surface, and an inhibitor's group is written as its formula in square brackets.", "series": [{"series": "Selective deposition: Mo(cht)(CO)₃ [tricarbonyl(cycloheptatriene)molybdenum] on a layer of Hacac [acetylacetone (enol)] on each surface", "what_changes": "the surface"}, {"series": "Selective deposition: each precursor on a layer of Hacac [acetylacetone (enol)] on bare Mo(110)", "what_changes": "the precursor"}, {"series": "Selective deposition: Mo(cht)(CO)₃ [tricarbonyl(cycloheptatriene)molybdenum] on a layer of each inhibitor on bare Mo(110)", "what_changes": "the inhibitor"}], "method": {"slab": "The slab was cut from the bulk crystal, with 4 atomic layers. The lowest 2 are held at the bulk's places. Its pattern was then repeated in a wider cell. Learned potentials proposed the layer's packing. For this record DFT relaxed all but the 44 held atoms of the slab's 158 (Mo₈₈C₂₅H₃₅O₁₀), in a periodic cell of 12.96 by 13.34 Å at 117° (1.54 nm²) that is 32.5 Å high. Those atoms and that height are the full layer's.", "dft": "Plane-wave PAW DFT, with a cutoff of 540 eV (around which the plane waves fade out), a 2×2 mesh of k-points shifted from Γ by 0.5 and 0.5 of a step, Gaussian smearing of 0.2 eV and a dipole correction. Each gas is one molecule in a box, at the same cutoff. Structures were converged on r²SCAN+rVV10's own forces, to 0.05 eV/Å, or at worst 0.1, unless a doubt says otherwise, by our optimiser, in which a learned potential only chooses the next point. Each energy is then a single point with a search for lower electronic states, magnetic ones included. The values in optB88-vdW and rev-vdW-DF2 are such single points on r²SCAN+rVV10's structures, and not those methods' own minima or saddles.", "search": "The structures were proposed by the potential PET-MAD (PET-MAD-S 1.6, learned from r²SCAN without spin), with D3(BJ) added. For binding, the whole precursor was dropped on the layer from up to 32 starts, and the lowest were briefly annealed with the layer. A reaction's own start counts as bound too, unless the potential's way in to it has a hump that would hinder it. A lower start behind such a hump is noted, or listed as a reaction if it binds by over 1.8 eV. Each search's energies count from the lowest, in DFT, of a few forms of the layer alone, among them any lower one that it had itself made. These reactions were searched, unless a note says otherwise: the sort that is fastest on the clean face and up to two others, at the roomiest places that the layer leaves, and the likeliest of a few sorts of attack on the inhibitor. For each, the precursor was lowered into the layer from up to 32 starts, held with its bonds half made, and annealed. The lowest structures were climbed to saddles, or scanned along those bonds. Where the top was low, the precursor was also drawn back out by stages, to look for a higher point on its way in. DFT then converged the best path's top and its products, but didn't follow the path between them. A saddle has a negative curvature in DFT along the reacting bonds, and may have soft unstable motions besides. Where none was reached, the top is a structure that springs held, without the springs' energy, which can lie above or below the true saddle. Where the way in has a top too, the values are for the one whose free energy at 500 K is estimated to be higher, and each rate takes whichever is higher by its own method and temperature. A second learned potential also annealed some of the best structures, and its structure is used where DFT found that clearly lower. A lower pose or path, or another reaction altogether, may exist.", "states": "All of these are r²SCAN+rVV10's, unless a key names another method. An atom's number is its place in the cell, and a bonded neighbour is any atom within about 1.3 times the sum of the covalent radii, which at a saddle can be a mere contact. Energies count from the surface before the step, with any arriving gas far away. The dipole is the whole cell's, and is positive where its positive end is on top. The room above a site is the mean distance to the inhibitors' nearest heavy atom from points 1.5, 3 and 4.5 Å above it, each counted up to 6 Å. Positions are those of the precursor and the atoms that hold it, with the vacuum along +z.", "rates": "Rates are by transition-state theory, from each named method's energies on r²SCAN+rVV10's structures, with a value for each temperature. The spread is the range of the methods' logarithms. rev-vdW-DF2 and optB88-vdW are close kin, so their agreement shows little. Gases are ideal, with their translation, rigid rotation, symmetry number and spin. Estimated vibrations come from a rule of ours, which turns a gas's rigid motions into soft vibrations and is fitted to calculated ones, so their prefactors are only typical ones. On 919 calculated states, most of them outside that fit, it misses the free energy's thermal part by 12% on average (about 13-fold in a rate at 280 °C), and by far more with bulky ligands, so it's shifted to match a like calculated state where there is one. For a bulky precursor that is bonded or reacting on an insulator's layer, that shift instead comes from fits of ours to how tightly its structure is held, made on about 4,000 calculated states. With each face left out in turn, they miss those states' thermal part by 5% on average (about threefold in a rate at 250 °C). They're less sure in the most crowded states, and at a top that is no saddle. On a conductor's layer the same fits are used, and are less sure, since they were made on insulators. They're corrected there by half of their mean miss on the clean face, for that precursor or else for others. Every site is taken to cover 0.2 nm², to match the calculated one, to ignore its neighbours and to trap each molecule that strikes it while it's empty. Desorption follows from that by detailed balance. “At once” marks a constant over kT/h, about 10¹³ s⁻¹, where this theory fails and no spread is given. A reaction's rate is how fast an unreacted site is converted for good, if that were its only reaction. A product can fall back until its by-product leaves, or until a further step uses it up, which is assumed to take a second. Only the time that a site spends unreacted is counted, so a rate can exceed that step's. The rate includes the wait for a molecule, so it can't exceed the collisions, and methods that all reach that limit may still differ on the barrier. Tunnelling, other conformers and a weakly bound molecule's free gliding are left out, so the spread isn't the whole error. These are single steps on an ideal face, and not rates of growth."}, "known_errors": ["This method's transition states missed our check against measurements: r²SCAN+rVV10 put 18 of 19, mostly of small molecules on silicon and metals, lower against the gas than experiments do, and was off by 0.38 eV on average (76% of their mean size, or 3.7 decades in a rate at 250 °C), and rev-vdW-DF2 by 0.30 eV (59%). A second check judged r²SCAN+rVV10's mean errors by pass marks that we fixed beforehand. Its measurements are mostly of small molecules, and its desorptions mostly of weakly bound ones, near 200 K. The 55 free-energy barriers to desorption from metals were 22% off, mostly too high, which passes, but is no better than guessing one value for all (rev-vdW-DF2 was 30% off, mostly too low, and misses). Without Au and Ag r²SCAN+rVV10's error is 32%, which would miss. The 31 on bare oxides and graphite were 18% off, which passes (rev-vdW-DF2 was 29% off, and misses). The 20 prefactors of desorption were 1.5 decades off, mostly too high, which only just passes, but is no better than guessing one value for all. The 16 free-energy barriers to a first reaction on metals were 26% off, mostly too low, which misses (rev-vdW-DF2 was 26% off, mostly too low, and misses). The 14 free-energy barriers to a layer's decomposition on metals were 51% off, mostly too high, which misses, and is no better than guessing one value for all (rev-vdW-DF2 was 50% off, and misses). The worst was four times too high, in a perfect layer that left its fragments no free site, and 3 more layers gave no value. The 10 chances that a precursor reacts at a collision were 4.2 decades off, too high in 8, which misses, and is no better than guessing one value for all (rev-vdW-DF2 was 4.0 decades off, too high in 8, and misses). About half of those references are our estimates from the dose that saturates a face, whereas the calculation is for its best site. The 12 chances that H₂ or CH₄ reacts at a collision with a metal were 1.6 decades off, too high in 12, which passes (rev-vdW-DF2 was 1.0 decades off, too high in 10, and passes). The 43 full layers' densities were 27% off, which misses. On metals the outcome was right for 42 of 43 molecules that react on heating, and 18 of 27 that leave whole, which misses. Another 5 of its slowest cases hadn't ended. No rate was checked for a precursor of Mo, Ru or Hf, on a native oxide, or for any precursor on a layer.", "The layer is one packing in a small periodic cell, on an ideal slab, and a missing molecule repeats in every cell. A real layer has a range of gaps, and boundaries and dirt, and can spread aside to make room. A co-reactant can also change it, as by hydrolysing a silane's remaining ligands. So these numbers don't say whether a real film grows. No barrier in a layer has been checked against a measurement.", "Forty cases on layers were searched again, from another seed and with twice the effort. In r²SCAN+rVV10, 76 bound states moved by 0.06 eV on average (5% of the binding), and three were lower by 0.2 to 0.9 eV. 126 reactions' tops moved by 0.15 eV (13% of their mean distance from the gas's level): 12 were lower by 0.2 to 1.3 eV, and 14 higher by 0.2 to 1.0. So the fastest rate at 250 °C moved over a hundredfold on 17 of 75 faces. Both searches share their potentials and their rules for sites, and can miss the same path.", "Outside the rates, energies are electronic ones, extrapolated to no smearing, with no zero-point, thermal or entropy terms and no spin–orbit coupling. They hold for this slab and coverage, and the slab's size wasn't varied for this case.", "These are calculated steps on ideal slabs, and no forecast of whether or where a film grows, even where the methods agree. A rule that we built on such steps called 22 of 50 published cases of selective deposition rightly (44%), where always saying “no selectivity” gets 25."], "on_the_full_layer": {"the_layer_alone": {"room_above_the_roomiest_site_Å": 2.3, "work_function_eV": 3.09, "dipole_e_Å": 1.48}, "binding": {"value": {"quantity": "adsorption energy of the whole precursor, which is negative where it binds", "eV": {"r²SCAN+rVV10": -0.68, "optB88-vdW": -0.81, "rev-vdW-DF2": -0.58}, "agreement": "The slab's 3 methods with dispersion agree on the sign, and span 0.23 eV, or 34% of r²SCAN+rVV10's value."}, "held_by": "no bond or hydrogen bond, going by distances", "shortest_distances_Å": {"its H to an inhibitor's H": 2.1}, "height_of_its_Mo_above_the_undisturbed_layer's_highest_heavy_atom_Å": 3.2, "bader_charge_of_the_bound_molecule_e": -0.05}, "reactions": [{"sort": "scission of its Mo–CO bond", "equation": "Mo(cht)(CO)₃ → Mo(cht)(CO)₂* + CO*"}, {"sort": "an attack at a lone pair of the inhibitor's O", "equation": "[C₅H₇O₂]* + Mo(cht)(CO)₃ → [C₅H₇O₂]Mo(cht)(CO)₂* + CO", "outcome": "DFT converged a saddle. On the way in between the inhibitors, the potential found no hump that lay above both its own top of the reaction and a level 1.1 eV under the gas.", "doubts": ["Its by-product was started where a simple model of dispersion holds it well, so it may bind more strongly elsewhere on the surface.", "Some of these results are doubtful; see the notes after them."], "values": [{"quantity": "energy of the saddle, from the layer and the gas apart", "eV": {"r²SCAN+rVV10": 1.61, "optB88-vdW": 1.34, "rev-vdW-DF2": 1.68}, "agreement": "The slab's 3 methods with dispersion agree on the sign, and span 0.34 eV, or 21% of r²SCAN+rVV10's value."}, {"quantity": "barrier, from the bound precursor to the saddle", "eV": {"r²SCAN+rVV10": 2.3, "optB88-vdW": 2.15, "rev-vdW-DF2": 2.26}, "agreement": "The slab's 3 methods with dispersion span 0.15 eV, or 7% of r²SCAN+rVV10's value."}, {"quantity": "reaction energy with all the products on the surface, from the layer and the gas apart", "eV": {"r²SCAN+rVV10": 1.39, "optB88-vdW": 1.09, "rev-vdW-DF2": 1.44}, "agreement": "The slab's 3 methods with dispersion agree on the sign, and span 0.35 eV, or 25% of r²SCAN+rVV10's value."}, {"quantity": "reaction energy with its last product in the gas, from the layer and the gas apart", "eV": {"r²SCAN+rVV10": 1.56, "optB88-vdW": 1.3, "rev-vdW-DF2": 1.58}, "agreement": "The slab's 3 methods with dispersion agree on the sign, and span 0.28 eV, or 18% of r²SCAN+rVV10's value."}], "states": [{"state": "the reaction's top", "energy_eV": 1.61, "lengths_Å": {"Mo159–O119": 2.26, "Mo159–C175": 2.57}, "height_of_its_Mo_above_the_undisturbed_layer's_highest_heavy_atom_Å": 2.2, "bonded_neighbours_Å": {"O119": "C118 1.25, Mo159 2.26", "Mo159": "8 C at 1.91 to 2.61, O119 2.26", "C175": "O176 1.14, Mo159 2.57"}, "bader_charges_e": {"O119": -1.23, "Mo159": 1.47, "C175": 1.05}, "work_function_eV": 3.72, "dipole_e_Å": 0.95}, {"state": "the products on the surface", "energy_eV": 1.39, "lengths_Å": {"Mo159–O119": 2.16, "Mo159–C175": 4.83}, "height_of_its_Mo_above_the_undisturbed_layer's_highest_heavy_atom_Å": 2.1, "bonded_neighbours_Å": {"O119": "C118 1.25, Mo159 2.16", "Mo159": "8 C at 1.93 to 2.56, O119 2.16", "C175": "O176 1.13"}, "bader_charges_e": {"O119": -1.24, "Mo159": 1.44, "C175": 1.22}, "work_function_eV": 3.7, "dipole_e_Å": 0.97}, {"state": "the surface without what leaves", "energy_eV": 1.56, "lengths_Å": {"Mo159–O119": 2.16}, "height_of_its_Mo_above_the_undisturbed_layer's_highest_heavy_atom_Å": 2.1, "bonded_neighbours_Å": {"O119": "C118 1.25, Mo159 2.16", "Mo159": "8 C at 1.93 to 2.55, O119 2.16"}, "bader_charges_e": {"O119": -1.24, "Mo159": 1.44}, "work_function_eV": 3.67, "dipole_e_Å": 0.99}], "positions_Å": {"the reaction's top": "C118 -1.13 5.60 15.72; O119 -1.87 4.99 16.52; Mo159 -1.75 4.39 18.70; C160 0.18 6.18 20.16; C161 -0.51 6.91 19.05; C162 -1.85 7.00 18.86; C163 -2.93 6.34 19.54; C164 -2.87 5.34 20.53; C165 -1.73 4.62 20.96; C166 -0.43 4.81 20.43; H167 1.23 6.05 19.89; H168 0.17 6.79 21.08; H169 0.12 7.45 18.34; H170 -2.17 7.60 18.01; H171 -3.93 6.66 19.25; H172 -3.82 5.00 20.92; H173 -1.92 3.78 21.63; H174 0.30 4.08 20.77; C175 -4.17 4.06 17.91; O176 -5.12 3.68 18.39; C177 -2.32 2.60 19.01; O178 -2.66 1.51 19.22; C179 -0.11 3.41 18.28; O180 0.89 2.83 18.14"}, "notes_on_the_results": {"doubts": ["Its saddle wasn't followed down to the reactants and the products."]}}], "rates": {"celsius": [150, 250, 350], "gas_pressure_Pa": 10, "log10_collisions_with_a_site_per_second": [4.2, 4.1, 4.1], "the_whole_molecule": {"vibrations": "estimated", "entropy_of_adsorption_J_per_mol_K_at_250_C_and_1_bar": -192, "desorption": {"log10_prefactor_per_second_at_250_C": 17.9, "arrhenius_activation_energy_eV_at_250_C": {"r²SCAN+rVV10": 0.57, "optB88-vdW": 0.7}, "log10_rate_constant_per_second": {"r²SCAN+rVV10": [11.1, 12.4, "at once"], "rev-vdW-DF2": [12.4, "at once", "at once"], "optB88-vdW": [9.6, 11.2, 12.3], "spread": [2.8, null, null]}}, "log10_share_of_sites_taken_if_it_did_not_react": {"r²SCAN+rVV10": [-6.9, -8.3, -9.2], "rev-vdW-DF2": [-8.2, -9.3, -10.0], "optB88-vdW": [-5.4, -7.1, -8.2], "spread": [2.8, 2.2, 1.8]}}, "reactions": [{"equation": "Mo(cht)(CO)₃ → Mo(cht)(CO)₂* + CO*"}, {"equation": "[C₅H₇O₂]* + Mo(cht)(CO)₃ → [C₅H₇O₂]Mo(cht)(CO)₂* + CO, where the inhibitor's group is in square brackets", "vibrations": "estimated", "over_its_transition_state_from_the_bound_molecule": {"log10_prefactor_per_second_at_250_C": 12.4, "arrhenius_activation_energy_eV_at_250_C": {"r²SCAN+rVV10": 2.16, "rev-vdW-DF2": 2.13, "optB88-vdW": 2.02}, "log10_rate_constant_per_second": {"r²SCAN+rVV10": [-13.3, -8.4, -5.1], "rev-vdW-DF2": [-13.0, -8.1, -4.8], "optB88-vdW": [-11.6, -7.0, -3.9], "spread": [1.7, 1.4, 1.2]}}, "log10_reverse_rate_constant_per_second": {"r²SCAN+rVV10": [9.8, 10.3, 10.6], "rev-vdW-DF2": [9.6, 10.1, 10.5], "optB88-vdW": [9.5, 10.0, 10.4], "spread": [0.3, 0.3, 0.2]}, "desorption_of_its_by_product": "at once", "log10_chance_that_a_colliding_molecule_reacts_before_it_leaves": {"r²SCAN+rVV10": [-24.5, -20.9, -18.4], "rev-vdW-DF2": [-25.3, -21.6, -19.0], "optB88-vdW": [-21.2, -18.2, -16.1], "spread": [4.1, 3.4, 2.9]}, "log10_rate_per_site_per_second_if_it_were_the_only_reaction": {"r²SCAN+rVV10": [-20.3, -16.7, -14.3], "rev-vdW-DF2": [-21.1, -17.4, -14.9], "optB88-vdW": [-17.0, -14.1, -12.0], "spread": [4.1, 3.3, 2.9]}}]}}, "on_the_layer_with_one_molecule_missing": {"the_layer_alone": {"room_above_the_roomiest_site_Å": 2.4, "work_function_eV": 3.39, "dipole_e_Å": 1.23}, "binding": {"value": {"quantity": "adsorption energy of the whole precursor, which is negative where it binds", "eV": {"r²SCAN+rVV10": -1.63, "optB88-vdW": -1.29, "rev-vdW-DF2": -1.21}, "agreement": "The slab's 3 methods with dispersion agree on the sign, and span 0.42 eV, or 26% of r²SCAN+rVV10's value."}, "held_by": "bonding of its C to the face's Mo, bonding of its O to the face's Mo, bonding of its Mo to an inhibitor's O and bonding of its Mo to the face's Mo", "shortest_distances_Å": {"its O to the face's Mo": 2.09, "its C to the face's Mo": 2.15}, "height_of_its_Mo_above_the_undisturbed_layer's_highest_heavy_atom_Å": -0.4, "bader_charge_of_the_bound_molecule_e": -1.7}, "reactions": [{"sort": "scission of its Mo–CO bond", "equation": "Mo(cht)(CO)₃ → Mo(cht)(CO)₂* + CO*"}], "not_searched": ["No further reaction was searched, since in the learned potential the precursor reacts freely with the face itself."], "rates": {"celsius": [150, 250, 350], "gas_pressure_Pa": 10, "log10_collisions_with_a_site_per_second": [4.2, 4.1, 4.1], "the_whole_molecule": {"vibrations": "estimated", "entropy_of_adsorption_J_per_mol_K_at_250_C_and_1_bar": -237, "desorption": {"log10_prefactor_per_second_at_250_C": 20.3, "arrhenius_activation_energy_eV_at_250_C": {"r²SCAN+rVV10": 1.62, "rev-vdW-DF2": 1.19, "optB88-vdW": 1.27}, "log10_rate_constant_per_second": {"r²SCAN+rVV10": [1.0, 4.7, 7.2], "rev-vdW-DF2": [6.1, 8.8, 10.6], "optB88-vdW": [5.1, 8.0, 10.0], "spread": [5.1, 4.1, 3.4]}}, "log10_share_of_sites_taken_if_it_did_not_react": {"r²SCAN+rVV10": [0.0, -0.7, -3.1], "rev-vdW-DF2": [-1.9, -4.7, -6.5], "optB88-vdW": [-1.0, -3.9, -5.9], "spread": [1.9, 4.0, 3.4]}}, "reactions": [{"equation": "Mo(cht)(CO)₃ → Mo(cht)(CO)₂* + CO*"}]}}, "run_times": ["annealing of the layer with the learned potential PET-MAD and D3(BJ), 2 runs (144 to 158 atoms): 335 to 1,003 s each on 16 vCPUs (AMD EPYC).", "search for the precursor's poses on the layer with the learned potential PET-MAD and D3(BJ), 2 runs (166 to 180 atoms): 687 to 939 s each on 16 vCPUs (AMD EPYC).", "search for the precursor's reaction in the layer with the learned potential PET-MAD and D3(BJ), 3 runs (166 to 180 atoms): 2,743 to 3,429 s each on 16 vCPUs (AMD EPYC).", "r²SCAN+rVV10 relaxation of a molecule in the DFT code, with the learned potential PET-MAD choosing the steps (22 atoms): 38 s on 16 vCPUs (AMD EPYC).", "r²SCAN+rVV10 single point of a molecule in the DFT code, with a search for lower electronic states (22 atoms): 77 s on 16 vCPUs (AMD EPYC).", "r²SCAN+rVV10 relaxation, with the learned potential PET-MAD choosing the steps, 14 runs (144 to 180 atoms): 134 to 1,635 s each on 16 vCPUs (AMD EPYC, Intel Xeon).", "anneals by molecular dynamics, and relaxations with a learned potential, and not DFT, 4 runs (166 to 180 atoms): 72 to 192 s each on one shared H100.", "r²SCAN+rVV10 single point, with a search for lower electronic states, 11 runs (144 to 180 atoms): 1,064 to 5,124 s each on 16 vCPUs (AMD EPYC, Intel Xeon).", "r²SCAN+rVV10 held relaxation, with the learned potential PET-MAD choosing the steps, 3 runs (166 to 180 atoms): 479 to 1,609 s each on 16 vCPUs (AMD EPYC, Intel Xeon).", "r²SCAN+rVV10 search for a saddle in the DFT code, with the learned potential PET-MAD choosing the steps, 2 runs (180 atoms): 3,768 to 4,258 s each on 16 vCPUs (Intel Xeon).", "r²SCAN+rVV10 relaxation of a molecule in the DFT code, with the learned potential PET-MAD choosing the steps (2 atoms): 14 s on 8 vCPUs (AMD EPYC).", "r²SCAN+rVV10 single point of a molecule in the DFT code, with a search for lower electronic states (2 atoms): 18 s on 8 vCPUs (AMD EPYC).", "rev-vdW-DF2 single point, with a search for lower electronic states, 10 runs (144 to 180 atoms): 731 to 2,811 s each on 16 vCPUs (AMD EPYC, Intel Xeon).", "optB88-vdW single point, with a search for lower electronic states, 10 runs (144 to 180 atoms): 618 to 2,700 s each on 16 vCPUs (AMD EPYC, Intel Xeon).", "rev-vdW-DF2 single point of a molecule in the DFT code, with a search for lower electronic states (22 atoms): 23 s on 16 vCPUs (AMD EPYC).", "optB88-vdW single point of a molecule in the DFT code, with a search for lower electronic states (22 atoms): 21 s on 16 vCPUs (AMD EPYC).", "rev-vdW-DF2 single point, with a search for lower electronic states (180 atoms): 491 s on 32 vCPUs (Intel Xeon).", "optB88-vdW single point, with a search for lower electronic states (180 atoms): 417 s on 32 vCPUs (AMD EPYC).", "rev-vdW-DF2 single point of a molecule in the DFT code, with a search for lower electronic states (2 atoms): 12 s on 8 vCPUs (AMD EPYC).", "optB88-vdW single point of a molecule in the DFT code, with a search for lower electronic states (2 atoms): 10 s on 8 vCPUs (AMD EPYC)."]}